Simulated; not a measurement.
{"series": "Loss of NH3 from MF4(NH3) as a neutral molecule, in the gas", "what_changes": "the central atom, M", "about": "These values are gathered from the members' own records, and the series may have further members that aren't given here. A pair of members is compared in the methods that have both. The methods disagree on it if two put it in opposite orders, each by more than any stated margin, and it's otherwise too close to tell if one is within that margin. Signs are counted likewise. A percentage is null where the mean size is within the margin. Agreement between methods doesn't show that they're right.", "quantities": [{"quantity": "the reaction's enthalpy at 298 K, in kJ/mol", "methods_and_checks": ["Single points, in Gaussian bases, on PBE0-D3(BJ) structures, with shared vibrational and spin–orbit terms. CCSD(T) is in a triple-zeta basis, with MP2's correction to quadruple zeta. A member may never have been made. The check that follows covers only the members that are marked as within it. On 25 measured binding enthalpies of neutral ligands (mostly CO on transition metals, and amines and ethers on group 13), ωB97M-V is off by a mean of 13 kJ/mol (12%), and misses the marks that were set beforehand."], "members": [{"member": "TiF4(NH3)", "ωB97M-V": 73.1, "PBE0-D3(BJ)": 72.0, "r²SCAN-D4": 74.8, "ωB97M(2)": 74.0, "CCSD(T)": 79.0}, {"member": "ZrF4(NH3)", "ωB97M-V": 93.4, "PBE0-D3(BJ)": 89.8, "r²SCAN-D4": 91.4, "ωB97M(2)": 93.8, "CCSD(T)": 95.5}, {"member": "HfF4(NH3)", "ωB97M-V": 99.8, "PBE0-D3(BJ)": 95.7, "r²SCAN-D4": 97.7, "ωB97M(2)": 100.8, "CCSD(T)": 99.3}, {"member": "SiF4(NH3)", "ωB97M-V": 35.0, "PBE0-D3(BJ)": 36.9, "r²SCAN-D4": 37.8, "ωB97M(2)": 31.4, "CCSD(T)": 27.1}, {"member": "GeF4(NH3)", "ωB97M-V": 70.1, "PBE0-D3(BJ)": 70.3, "r²SCAN-D4": 75.7, "ωB97M(2)": 67.5, "CCSD(T)": 65.4}, {"member": "SnF4(NH3)", "ωB97M-V": 115.4, "PBE0-D3(BJ)": 115.0, "r²SCAN-D4": 120.3, "ωB97M(2)": 114.1, "CCSD(T)": 112.7}], "agreement": {"margin": 4.0, "all methods": {"on_each_member's_sign": {"agree": 6, "disagree": 0}, "on_each_pair's_order": {"agree": 13, "disagree": 0, "too_close_to_tell": 2}}, "PBE0-D3(BJ) against ωB97M-V": {"on_each_member's_sign": {"agree": 6, "disagree": 0}, "on_each_pair's_order": {"agree": 14, "disagree": 0, "too_close_to_tell": 1}, "mean_difference": -1.18, "mean_absolute_difference_as_percent_of_the_mean_size": 2.3, "mean_absolute_difference_in_changes_between_members_as_percent_of_their_mean_size": 8.2}, "r²SCAN-D4 against ωB97M-V": {"on_each_member's_sign": {"agree": 6, "disagree": 0}, "on_each_pair's_order": {"agree": 14, "disagree": 0, "too_close_to_tell": 1}, "mean_difference": 1.82, "mean_absolute_difference_as_percent_of_the_mean_size": 3.9, "mean_absolute_difference_in_changes_between_members_as_percent_of_their_mean_size": 11.8}, "ωB97M(2) against ωB97M-V": {"on_each_member's_sign": {"agree": 6, "disagree": 0}, "on_each_pair's_order": {"agree": 14, "disagree": 0, "too_close_to_tell": 1}, "mean_difference": -0.867, "mean_absolute_difference_as_percent_of_the_mean_size": 2.0, "mean_absolute_difference_in_changes_between_members_as_percent_of_their_mean_size": 6.9}, "CCSD(T) against ωB97M-V": {"on_each_member's_sign": {"agree": 6, "disagree": 0}, "on_each_pair's_order": {"agree": 13, "disagree": 0, "too_close_to_tell": 2}, "mean_difference": -1.3, "mean_absolute_difference_as_percent_of_the_mean_size": 4.9, "mean_absolute_difference_in_changes_between_members_as_percent_of_their_mean_size": 17.9}}}, {"quantity": "the length of the bond that breaks, in Å", "methods_and_checks": ["Relaxed in PBE0-D3(BJ), in the DFT code. On 33 measured gas-phase bond lengths, PBE0-D3(BJ) is off by a mean of 0.009 Å (0.5%), and passes the marks that were set beforehand."], "members": [{"member": "TiF4(NH3)", "PBE0-D3(BJ)": 2.3}, {"member": "ZrF4(NH3)", "PBE0-D3(BJ)": 2.458}, {"member": "HfF4(NH3)", "PBE0-D3(BJ)": 2.424}, {"member": "SiF4(NH3)", "PBE0-D3(BJ)": 2.069}, {"member": "GeF4(NH3)", "PBE0-D3(BJ)": 2.115}, {"member": "SnF4(NH3)", "PBE0-D3(BJ)": 2.257}]}]}